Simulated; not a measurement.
{"material": "amorphous SiO₂/largely crystalline HfO₂ with an oxide layer of 50% Na and 50% Zr", "family": "dipole layers between amorphous silica and largely crystalline hafnia", "design": {"dopant": "Zr", "codopant": "Na", "share": 50}, "added_cations_1e14_per_cm2": {"Na": 3.63, "Zr": 3.63}, "method": "Learned potentials made this structure. NEP89 quenched the two films, and PET-MAD relaxed them, and then, with every mass set to 25 u, melted the middle of the stack at 5000 K, held it at 3200 K for 4.5 ps, cooled it to 1400 K in 9 ps and then to 100 K, and relaxed it. r²SCAN at 500 eV (PAW, Γ point, dipole correction) then relaxed it for up to 12 steps, towards 0.12 eV/Å. Atoms tagged 0 stayed where the potentials put them, and those tagged 2 moved as one body. The undoped stacks' and crystalline oxides' values were calculated beforehand in the DFT code, with the same PAW files. A threshold shift is the vacuum step of a blank, which is the same stack with a layer of HfO₂, less this stack's.", "check_against_measurements": "This method missed its check: for six elements, differences between mean shifts were 0.32 V off, where 0.25 was allowed and predicting no change gives 0.44. That supports a large change's direction, and not its size. The other quantities are unchecked. No measured shift was compared for Na. No measured shift was compared for Zr.", "limits": "There is no silicon channel, gate metal or fixed charge, and the layer was put at the interface by hand. The potentials have no explicit long-range electrostatics. PET-MAD's energies favour large dipoles more than r²SCAN's do, so it probably exaggerates differences between layers. The slab's free faces can set its gap. The melt's height is fixed by an assumed volume for each oxide, which the added thickness mostly repeats.", "note": "This is one small glass. Its step scatters from glass to glass by 0.6 to 1.2 V, depending on the layer, so only the mean of many is a prediction. A state's shares are as the DFT code divides it among the atoms, and another division would give other shares.", "zero_of_the_shifts": "The blank only adds HfO₂ to HfO₂, which should shift nothing, yet its vacuum step lies 0.26 ± 0.05 V from that of the stack with no layer, for an unknown cause. So the zero of these shifts is unsure by about that much, and those from the blank were mostly more negative than the measured ones.", "threshold_shift_of_all_cells_V": {"mean": -0.966, "standard_error": 0.083, "cells": 127, "mean_from_the_stack_with_no_layer": -0.701}, "r2SCAN": {"vacuum_step_hafnia_less_silica_eV": 0.906, "slab_gap_eV": 3.141, "highest_filled_state_shares": {"O": 0.94, "Si": 0.0, "Hf": 0.05, "Zr": 0.0, "Na": 0.0}, "lowest_empty_state_shares": {"O": 0.65, "Si": 0.32, "Hf": 0.0, "Zr": 0.0, "Na": 0.03}, "threshold_shift_V": -2.324, "largest_force_left_eV_per_angstrom": 0.064, "dopants": {"Na": {"effective_coordination_number": 3.23, "oxygen_bond_angstrom": 2.33, "share_of_its_oxygens_on_Si": 0.93, "share_of_its_oxygens_on_Hf": 0.21}, "Zr": {"effective_coordination_number": 5.01, "oxygen_bond_angstrom": 2.049, "share_of_its_oxygens_on_Si": 0.22, "share_of_its_oxygens_on_Hf": 0.72}}, "Si_O_Si_bridges": 42, "oxygens_on_one_Si": 12, "O_O_bonds": 0}, "structure_from_the_learned_potentials": {"cell_angstrom": [10.5, 10.5, 29.0], "elements": "O O O O O O Si O O O O O Si Si O O Si O O Si O O Si Si O O O Si O Si Si O O O O O Si O O O Si O O Si Si Si O Si Si Si Si Si O O Si Si O O O O O Si O O Si O O O O O O O Hf O Hf Hf O Hf Hf Hf O Hf O O O O O O O Hf Hf O Hf Hf O O O O Hf O O O Hf O O O O Hf O O O O O Hf O O O Hf Hf Hf O Hf O O O Hf Hf O O O O O O O O O O Hf Hf O O O Hf O O O O O Zr Na O O O Na O Zr Na O Zr Na O Zr", "tags": "110111010000111101000011111101010110011010100010111110011111100110000001211121212222122121212111212211212112111221112111122221221122122221211122111111111111111111", "positions_angstrom": [[9.191, 2.192, 11.801], [1.078, 1.346, 12.057], [5.738, 10.232, 6.464], [4.112, 7.038, 13.771], [2.571, 5.13, 12.818], [4.586, 1.063, 10.735], [6.43, 6.566, 7.692], [0.243, 6.536, 12.13], [1.25, 0.537, 7.577], [0.655, 1.933, 5.457], [3.642, 8.702, 6.902], [6.142, 5.999, 9.214], [5.648, 4.386, 15.228], [5.15, 6.818, 10.245], [10.076, 1.287, 9.238], [6.625, 2.069, 11.778], [0.728, 7.141, 8.093], [2.323, 2.004, 9.508], [9.621, 7.134, 5.547], [8.644, 1.46, 8.432], [10.139, 5.967, 7.851], [3.02, 0.403, 5.784], [4.097, 5.698, 12.948], [7.503, 8.747, 11.31], [5.585, 10.312, 12.785], [7.061, 10.18, 10.649], [8.851, 7.935, 10.758], [1.009, 5.422, 13.158], [0.461, 9.756, 5.352], [5.988, 0.627, 11.444], [0.999, 1.764, 8.614], [4.522, 5.876, 11.363], [2.16, 6.698, 7.441], [0.746, 7.369, 9.708], [7.844, 4.412, 11.305], [4.944, 6.432, 6.978], [1.363, 0.512, 5.961], [7.847, 2.451, 9.454], [7.829, 9.07, 12.871], [7.773, 0.113, 8.206], [3.363, 0.756, 9.738], [8.379, 9.39, 6.035], [5.123, 5.682, 15.945], [7.14, 9.61, 7.092], [4.124, 10.233, 6.842], [3.674, 7.267, 7.613], [7.291, 4.247, 15.346], [10.28, 2.947, 6.442], [10.484, 7.764, 11.093], [2.753, 10.309, 14.629], [1.608, 10.32, 11.846], [7.896, 2.864, 11.077], [0.311, 3.972, 12.85], [0.056, 8.493, 7.498], [9.87, 8.713, 6.045], [6.665, 9.714, 13.923], [0.43, 9.165, 11.781], [2.618, 9.952, 13.022], [5.142, 4.563, 13.595], [9.253, 9.786, 15.768], [1.32, 9.942, 15.272], [9.252, 5.818, 6.495], [8.962, 2.128, 6.98], [6.192, 7.824, 10.997], [10.471, 2.36, 12.763], [9.746, 4.379, 5.851], [3.961, 7.389, 9.208], [6.796, 8.162, 7.756], [7.65, 5.815, 6.9], [4.055, 0.388, 8.335], [0.745, 3.134, 7.757], [2.401, 10.144, 10.424], [5.035, 6.661, 22.118], [8.971, 3.691, 19.21], [3.464, 0.617, 19.203], [10.282, 5.475, 19.356], [5.034, 2.777, 23.591], [6.857, 6.815, 18.863], [3.284, 4.073, 23.221], [10.462, 0.835, 15.927], [1.535, 2.778, 23.594], [6.786, 9.324, 23.219], [10.285, 0.295, 21.833], [6.784, 2.824, 21.637], [9.438, 2.258, 17.107], [5.037, 8.03, 23.589], [5.034, 10.47, 23.643], [10.234, 1.854, 14.262], [3.282, 2.823, 21.637], [4.693, 7.673, 15.634], [3.285, 9.324, 23.219], [2.356, 9.27, 19.026], [6.782, 4.074, 23.221], [10.33, 2.01, 19.055], [5.329, 1.45, 19.966], [5.316, 7.763, 17.635], [3.285, 0.296, 21.83], [7.841, 8.656, 19.362], [8.532, 6.66, 22.119], [10.288, 8.074, 21.633], [10.409, 7.712, 18.13], [8.264, 1.336, 19.986], [10.285, 9.321, 23.22], [1.549, 1.177, 20.023], [3.286, 5.546, 21.832], [2.917, 5.711, 18.431], [7.013, 4.899, 18.309], [1.534, 6.66, 22.117], [6.86, 2.529, 17.633], [1.049, 3.862, 19.515], [3.369, 2.695, 18.569], [8.535, 8.029, 23.59], [8.534, 10.47, 23.648], [6.748, 3.195, 19.564], [2.374, 4.272, 16.009], [4.047, 9.578, 15.188], [10.285, 2.821, 21.639], [6.71, 10.247, 19.664], [0.512, 8.837, 19.601], [3.169, 4.236, 19.753], [7.886, 7.149, 17.152], [5.036, 1.41, 22.119], [3.286, 8.073, 21.635], [1.534, 5.219, 23.644], [5.034, 5.22, 23.646], [8.406, 4.018, 17.099], [1.534, 1.41, 22.121], [8.536, 2.779, 23.594], [6.397, 8.458, 14.859], [5.074, 6.79, 19.992], [8.531, 5.22, 23.647], [6.783, 5.546, 21.832], [1.272, 6.795, 20.065], [6.788, 8.074, 21.634], [1.534, 8.028, 23.588], [6.787, 0.298, 21.831], [1.535, 10.469, 23.647], [3.711, 7.67, 18.785], [10.284, 4.074, 23.223], [2.842, 7.498, 16.675], [4.817, 9.552, 19.542], [8.582, 6.318, 20.031], [8.536, 1.411, 22.122], [10.282, 5.546, 21.833], [0.79, 6.106, 14.611], [4.206, 0.755, 17.304], [5.113, 4.153, 20.008], [5.007, 2.931, 15.662], [8.705, 8.883, 17.44], [8.534, 5.659, 9.755], [10.068, 10.324, 18.587], [7.042, 10.336, 17.662], [2.896, 1.432, 14.777], [7.802, 5.196, 13.327], [6.909, 0.562, 14.785], [6.029, 1.12, 16.499], [4.467, 2.297, 13.333], [10.192, 5.168, 17.314], [2.98, 2.476, 16.547], [10.401, 8.409, 14.317], [1.322, 1.576, 17.308], [1.601, 5.928, 16.579]]}, "structure_after_r2SCAN": {"cell_angstrom": [10.5, 10.5, 29.0], "elements": "O O O O O O Si O O O O O Si Si O O Si O O Si O O Si Si O O O Si O Si Si O O O O O Si O O O Si O O Si Si Si O Si Si Si Si Si O O Si Si O O O O O Si O O Si O O O O O O O Hf O Hf Hf O Hf Hf Hf O Hf O O O O O O O Hf Hf O Hf Hf O O O O Hf O O O Hf O O O O Hf O O O O O Hf O O O Hf Hf Hf O Hf O O O Hf Hf O O O O O O O O O O Hf Hf O O O Hf O O O O O Zr Na O O O Na O Zr Na O Zr Na O Zr", "tags": "110111010000111101000011111101010110011010100010111110011111100110000001211121212222122121212111212211212112111221112111122221221122122221211122111111111111111111", "positions_angstrom": [[8.968, 1.932, 11.851], [0.855, 1.12, 12.05], [5.738, 10.232, 6.464], [3.811, 6.946, 13.558], [2.325, 4.96, 12.624], [4.4, 0.817, 10.805], [6.43, 6.566, 7.692], [-0.002, 6.238, 11.899], [1.25, 0.537, 7.577], [0.655, 1.933, 5.457], [3.642, 8.702, 6.902], [6.142, 5.999, 9.214], [5.307, 4.258, 15.051], [5.079, 6.725, 10.24], [10.075, 1.287, 9.224], [6.426, 1.907, 11.68], [0.728, 7.141, 8.093], [2.316, 1.976, 9.516], [9.621, 7.134, 5.547], [8.644, 1.46, 8.432], [10.139, 5.967, 7.851], [3.02, 0.403, 5.784], [3.827, 5.582, 12.779], [7.409, 8.592, 11.285], [5.49, 10.048, 12.738], [6.942, 10.012, 10.616], [8.727, 7.796, 10.643], [0.752, 5.181, 13.001], [0.461, 9.756, 5.352], [5.85, 0.428, 11.446], [0.999, 1.764, 8.614], [4.339, 5.72, 11.215], [2.16, 6.698, 7.441], [0.741, 7.342, 9.689], [7.693, 4.25, 11.392], [4.944, 6.432, 6.978], [1.363, 0.512, 5.961], [7.826, 2.427, 9.453], [7.757, 8.84, 12.85], [7.773, 0.113, 8.206], [3.247, 0.636, 9.718], [8.379, 9.39, 6.035], [4.673, 5.512, 15.759], [7.14, 9.61, 7.092], [4.124, 10.233, 6.842], [3.674, 7.267, 7.613], [6.94, 4.152, 15.185], [10.28, 2.947, 6.442], [10.343, 7.59, 11.021], [2.502, 10.16, 14.42], [1.434, 10.136, 11.749], [7.751, 2.709, 11.12], [0.134, 3.694, 12.785], [0.056, 8.493, 7.498], [9.87, 8.713, 6.045], [6.564, 9.477, 13.879], [0.288, 8.952, 11.758], [2.55, 9.758, 12.812], [4.869, 4.453, 13.412], [9.011, 9.423, 15.647], [1.024, 9.791, 14.94], [9.252, 5.818, 6.495], [8.962, 2.128, 6.98], [6.088, 7.658, 11.091], [10.247, 2.091, 12.831], [9.746, 4.379, 5.851], [3.961, 7.389, 9.208], [6.796, 8.162, 7.756], [7.65, 5.815, 6.9], [4.055, 0.388, 8.335], [0.745, 3.134, 7.757], [2.154, 10.065, 10.26], [4.438, 6.522, 21.898], [8.403, 3.636, 19.045], [2.79, 0.485, 18.794], [9.757, 5.444, 19.177], [4.437, 2.638, 23.371], [6.277, 6.572, 18.691], [2.688, 3.934, 23.001], [10.189, 0.481, 16.012], [0.938, 2.638, 23.373], [6.189, 9.185, 22.999], [9.688, 0.155, 21.613], [6.188, 2.684, 21.417], [9.304, 2.198, 17.06], [4.44, 7.89, 23.369], [4.438, 10.33, 23.423], [10.012, 1.627, 14.335], [2.686, 2.683, 21.416], [4.317, 7.525, 15.482], [2.688, 9.184, 22.999], [1.746, 9.112, 18.741], [6.186, 3.934, 23.001], [9.659, 1.94, 19.074], [4.761, 1.302, 19.715], [4.818, 7.596, 17.47], [2.688, 0.156, 21.609], [7.22, 8.478, 19.148], [7.936, 6.52, 21.899], [9.691, 7.935, 21.412], [9.73, 7.58, 18.075], [7.729, 1.213, 19.788], [9.688, 9.182, 23.0], [0.947, 1.061, 19.798], [2.689, 5.407, 21.612], [2.35, 5.536, 18.212], [6.42, 4.674, 18.068], [0.938, 6.52, 21.897], [6.594, 2.326, 17.401], [0.475, 3.789, 19.407], [2.796, 2.601, 18.315], [7.938, 7.889, 23.37], [7.938, 10.331, 23.428], [6.141, 3.017, 19.34], [1.942, 4.033, 15.708], [3.754, 9.443, 15.104], [9.689, 2.682, 21.419], [6.053, 10.044, 19.442], [-0.079, 8.78, 19.413], [2.596, 4.065, 19.569], [7.359, 6.862, 16.993], [4.439, 1.271, 21.898], [2.689, 7.933, 21.414], [0.938, 5.08, 23.424], [4.438, 5.08, 23.426], [8.008, 3.877, 16.968], [0.938, 1.27, 21.9], [7.939, 2.64, 23.374], [6.146, 8.243, 14.79], [4.464, 6.641, 19.78], [7.934, 5.08, 23.427], [6.186, 5.406, 21.611], [0.759, 6.723, 19.851], [6.192, 7.935, 21.413], [0.938, 7.889, 23.368], [6.19, 0.158, 21.611], [0.939, 10.33, 23.426], [3.14, 7.541, 18.563], [9.687, 3.934, 23.003], [2.409, 7.307, 16.428], [4.171, 9.419, 19.232], [7.995, 6.16, 19.83], [7.94, 1.272, 21.902], [9.686, 5.406, 21.613], [0.466, 5.934, 14.394], [3.952, 0.726, 17.092], [4.547, 4.019, 19.81], [4.682, 2.797, 15.437], [8.08, 8.644, 17.213], [8.494, 5.406, 9.816], [9.578, 10.242, 18.25], [6.535, 10.153, 17.468], [2.685, 1.278, 14.479], [7.394, 5.283, 13.263], [6.831, 0.342, 14.686], [5.721, 0.999, 16.237], [3.883, 2.358, 12.932], [9.783, 5.064, 17.136], [2.692, 2.297, 16.261], [10.186, 8.182, 14.194], [1.362, 0.952, 17.057], [1.215, 5.666, 16.393]]}, "run_times": ["melt and quench of 2 cells with the learned potential PET-MAD, 64 runs (162 atoms): 2,088 to 6,656 s each on 4 vCPUs (AMD EPYC, Intel Xeon).", "r²SCAN relaxation, 127 runs (162 atoms): 109 to 982 s each on 16 vCPUs (AMD EPYC, Intel Xeon).", "HSE06 single point, 4 runs (162 atoms): 477 to 1,001 s each on 16 vCPUs (AMD EPYC, Intel Xeon)."]}